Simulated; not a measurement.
{"film": "amorphous InGaZnO₄ (cooled at 270 K/ps)", "defect": "one H in an oxygen vacancy", "method": "Plane-wave PAW DFT in VASP 6.6.1, with the potentials In_d, Ga_d_GW, Zn, O and H, at 450 eV, in a periodic amorphous cell of about 72 metal atoms, made self-consistent at the one k-point (¼, ¼, ¼). Each run begins with a rough one in PBEsol, which in a charged cell gives a BRMIX warning, as it starts from neutral atoms. Every run is a single point at a structure that r²SCAN relaxed in our DFT code, in a cell that a learned potential had quenched. A defect's structure is a minimum from a search about one site. It needn't be the lowest there, nor its charge the stable one. The cell has one defect for about 100 O, and a uniform background cancels any charge. Its O are matched to the perfect film's by the least movement, which also names any vacant site, and a distance from the defect is from the nearest of that site and its H. r²SCAN and LAK are meta-GGAs, and HSE06 is a screened hybrid. A quadrupole coupling, as NMR sees it, is C_Q = eQV_zz/h, where V_zz is the largest principal value in size of the electric field gradient at the nucleus, with the atoms at rest and no spin. η is that tensor's asymmetry, from 0 to 1, and near 1 the sign of C_Q means little. Q is 2.85783 for ²H, −25.58 for ¹⁷O, 772 for ¹¹⁵In, 107 for ⁷¹Ga and 122 for ⁶⁷Zn, in mb (Pyykkö, Mol. Phys. 116, 1328, 2018), the last good to 8%. The cores are frozen, so their polarisation is left out. The atoms described are any H, any hydroxyl's O, the nearest metal to any H on metal and, where electrons are trapped, the nearby metal or pair of metals whose spheres gain most s electrons in r²SCAN. Beside an H, those must also match the metals that hold the electrons in our DFT code. If that leaves no O or no metal, the most changed one is added, which is that within 4 Å whose 1s level the defect moves most, up or down. In, Ga and Zn count as bonded to O within 2.65, 2.35 and 2.5 Å, and to H within 2.45, 2.2 and 2.25, and H to O within 1.3.", "film's_making": "The film is modelled by 8 cubic, periodic and stoichiometric cells of 168 atoms, with no surface and no hydrogen of their own. A learned potential cooled each from a melt, at 270 K/ps from 1,900 to 700 K, at no pressure. r²SCAN relaxed the cells to zero pressure, though a cube keeps a shear stress of about 1 GPa, and aged them: it put a vacancy (neutral, and +2) or a proton at each O, or a hydride beside each metal atom, relaxed, undid that and relaxed again, and kept any form that was over 0.04 eV lower with no O–O or metal–metal bond. A wider search can still find lower ones. A sputtered or ALD film isn't made so, and its structure may differ.", "known_errors": "Against PySCF's r²SCAN with all electrons in 11 small molecules, the gradients at In, Ga and Zn were on average 10 to 12% too small with the usual potentials, and 2 to 4% with semicore ones, which free the next s and p shells. With either they were about 4% too small at O, and 3% too large at H. In four cells of amorphous InGaZnO₄, semicore potentials raised In's by 10%, Ga's by 9% and Zn's by 4%. No value here is corrected for that. In five defects' cells with the usual potentials, a cutoff of 600 eV or four k-points moved an element's in r²SCAN by under 1% on average. No larger cell was tried, and no second code has repeated a film.", "lab_check": "Against seven measured couplings of Zn, Ga and O in crystalline oxides and hydroxides, r²SCAN's median miss was 20%, which misses our bar of 15%, LAK's 20% and HSE06's 18%. r²SCAN's were 20 to 26% too small at three Ga, 43% at the one Zn, and up to 17% too large at three O. With semicore potentials, which we tried afterwards, its median miss was 18%. We found none at In or H, or in a film.", "series": "Quadrupole couplings: single H atoms in oxygen vacancies in amorphous InGaZnO₄ (cooled at 270 K/ps)", "cell": {"name": "cell 8, site 125", "atoms_with_no_defect": "In24 Ga24 Zn24 O96", "side_Å": 12.96, "film's_density_g/cm³": 5.75}, "charge": "+1", "hydrogen_is": "H on metal", "metals_about_the_vacant_site_in_the_perfect_film": "InZn3", "atoms_within_4_Å_of_the_defect_or_described_below,_by_their_numbers_in_this_cell,_xyz_in_Å": "the vacant site: 0.26 -0.06 -0.24; H 167: 0.00 0.00 0.00; Zn 68: 0.06 1.28 1.05; Zn 52: -1.54 -0.68 -0.52; Zn 70: 1.91 1.01 -1.44; In 20: 1.26 -2.18 -0.82; O 160: 2.70 -0.71 -1.00; O 84: 0.06 2.01 -1.95; O 142: -0.82 -2.35 -1.25; O 158: -1.18 0.56 2.51; O 123: -2.67 0.61 -1.52; O 134: -2.82 -1.43 0.69; O 101: 1.73 -2.62 1.14; O 164: -0.21 3.15 0.88; O 163: 2.05 2.74 -0.64; Ga 27: -2.29 -0.97 2.36; O 147: 1.36 1.62 2.70; Ga 37: -1.46 1.63 -2.95; O 100: 1.05 -2.10 -3.16; Ga 45: 0.35 3.62 -0.84; Ga 32: 0.21 0.61 3.76; O 94: -3.36 1.39 1.24; O 72: 2.42 0.79 -3.31; O 85: -1.52 -0.13 -3.73; O 78: -1.24 -2.38 2.87", "nuclei": [{"nucleus": "²H of atom 167", "is": "an H on metal", "neighbours_(and_how_many_O_each_metal_has)": "Zn at 1.66 Å (3 O), Zn at 1.76 Å (3 O); nearest O at 2.79 and 2.80 Å", "C_Q_MHz": {"r²SCAN": 0.053, "LAK": 0.055, "HSE06": 0.055}, "η": {"r²SCAN": 0.6, "LAK": 0.6, "HSE06": 0.61}}, {"nucleus": "¹⁷O of atom 160", "is": "the most changed O within 4 Å", "neighbours_(and_how_many_O_each_metal_has)": "Ga at 1.84 Å (4 O), Zn at 1.94 Å (4 O), In at 2.06 Å (5 O)", "from_the_defect_Å": 2.64, "in_the_perfect_film": "Ga at 1.79 Å (4 O), Zn at 2.01 Å (5 O), In at 2.06 Å (6 O)", "moved_from_there_Å": 0.12, "in_the_perfect_film_in_r²SCAN": {"C_Q_MHz": 5.66, "η": 0.52}, "C_Q_MHz": {"r²SCAN": 6.49, "LAK": 6.14, "HSE06": 6.64}, "η": {"r²SCAN": 0.41, "LAK": 0.43, "HSE06": 0.42}}, {"nucleus": "⁶⁷Zn of atom 68", "is": "the nearest metal to an H on metal", "neighbours": "O at 1.90, 2.04 and 2.12 Å; H at 1.66 Å; nearest metal Ga at 2.79 Å", "from_the_defect_Å": 1.66, "in_the_perfect_film": "O at 1.89, 1.91, 2.10 and 2.11 Å; nearest metal Ga at 2.79 Å", "moved_from_there_Å": 0.16, "in_the_perfect_film_in_r²SCAN": {"C_Q_MHz": -29.2, "η": 0.74}, "C_Q_MHz": {"r²SCAN": -25.4, "LAK": -25.7, "HSE06": -26.5}, "η": {"r²SCAN": 0.9, "LAK": 0.92, "HSE06": 0.88}}], "other_atoms_within_4_Å": {"columns": "the atom (and its neighbours), its distance from the defect in Å, C_Q in MHz in the perfect film in r²SCAN, the same here in r²SCAN, LAK and HSE06, and η here in r²SCAN", "rows": ["Zn 52 (3 O and 1 H, was 4 O) 1.76 23.2 19.6 19.7 19.6 0.19", "Zn 70 (4 O, was 5 O) 2.31 19.9 32.0 32.5 32.5 0.68", "In 20 (5 O, was 6 O) 2.41 220 296 292 310 0.32", "O 84 (Ga2Zn2) 2.70 -3.29 -2.57 -2.42 -2.71 0.77", "O 142 (InZn3) 2.73 3.32 3.35 3.19 3.45 0.29", "O 158 (Ga2Zn) 2.83 2.62 2.71 2.55 2.85 0.90", "O 123 (Ga3Zn) 3.14 -3.24 -2.98 -2.88 -3.07 0.36", "O 134 (Ga2Zn) 3.23 5.71 5.56 5.18 5.75 0.58", "O 101 (In2Zn) 3.26 5.05 5.37 4.91 5.65 0.68", "O 164 (GaZn2) 3.28 3.32 3.75 3.54 3.87 0.25", "O 163 (Ga2Zn) 3.35 5.07 5.33 5.02 5.48 0.06", "Ga 27 (4 O) 3.42 -12.1 12.0 -12.0 -12.5 1.00", "O 147 (InGaZn2) 3.43 -3.14 -3.03 -2.85 -3.22 0.43", "Ga 37 (5 O) 3.63 20.1 -19.5 -19.8 -20.4 0.77", "O 100 (In2Zn2) 3.65 2.16 1.74 1.62 1.82 0.63", "Ga 45 (5 O) 3.73 13.6 -17.5 -17.7 -18.2 0.95", "Ga 32 (4 O) 3.82 12.1 13.4 13.5 14.0 0.41", "O 94 (InGa2) 3.84 5.50 5.36 5.18 5.45 0.82", "O 72 (InZn3) 3.86 2.59 2.59 2.48 2.68 0.13", "O 85 (InGa2Zn, was InGa2) 3.92 3.01 2.86 2.63 3.07 0.54", "O 78 (In2Ga) 3.93 5.09 5.00 4.64 5.24 0.43"]}, "run_times": ["r²SCAN ground state, with core levels and field gradients, in VASP, 2 runs (168 atoms): 676 to 765 s each on 16 vCPUs (AMD EPYC, Intel Xeon).", "LAK ground state, with core levels and field gradients, in VASP (168 atoms): 878 s on 16 vCPUs (AMD EPYC).", "HSE06 ground state, with core levels and field gradients, in VASP (168 atoms): 3,117 s on 16 vCPUs (Intel Xeon)."]}